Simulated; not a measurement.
{"formula": "K3BiNp2Se6", "space_group": "C2/m", "property": "altermagnetism and spin splitting", "method": {"name": "r²SCAN+rVV10", "program": "dft", "known_error": "Its classing of a given order agreed with a second analysis for all 137 antiferromagnets in our tests, so it is as sure as the calculated order and structure."}, "notes": ["These values belong to the calculated collinear order, which may well not be the real one, and another order would have others.", "The values leave out spin–orbit coupling.", "The remaining notes are on the crystal's structure and ground state.", "A partly filled 5f shell has several states in r²SCAN, and a calculation can end in one that is up to 0.1 eV per atom above the lowest, with another gap and another ranking of the magnetic orders.", "The moments on neptunium are the spins alone, without the orbital moment, which opposes the spin and is usually as large or larger. The real moments on neptunium, and their order, may be quite different, or they may vanish.", "r²SCAN puts the filled 5f levels of neptunium too high and the empty ones too low, so the real gap may be much wider than r²SCAN's.", "The ground state's band edges weren't searched for again with spin–orbit coupling, so its gap with that may be too wide. The ground state's two gaps alone don't show whether spin–orbit coupling has inverted the bands.", "With spin–orbit coupling a gap in r²SCAN+rVV10 is usually too narrow, unless the bands are inverted, so it needn't be nearer the real one than the gap without.", "r²SCAN+rVV10 can choose the wrong magnetic order, or give one to a crystal that really has none."], "caution": "The crystal's structure or ground state is in some doubt; see the notes after the results.", "structure": {"cell": {"a": 7.474, "b": 12.863, "c": 7.944, "beta": 108.02}, "sites": [["K", "2a", 0, 0, 0], ["K", "4g", 0, 0.3354, 0], ["Bi", "2d", 0, 0.5, 0.5], ["Np", "4h", 0, 0.168, 0.5], ["Se", "4i", 0.2374, 0, 0.7127], ["Se", "8j", 0.2389, 0.3329, 0.7141]], "relaxed_in": "r²SCAN+rVV10", "starting_structure": "a calculated one from the Alexandria database"}, "values": {"is_altermagnet": false, "largest_spin_moment_within_a_sphere_μB": 3.75}, "ground_state": {"method": "r²SCAN+rVV10", "program": "dft", "energy_above_hull_meV_per_atom": 0, "magnetic_order": "antiferromagnetic", "kind_of_order_is_decided_in_this_method": false}, "notes_on_the_results": {"notes": ["In the calculated order, spins are parallel out to 4.29 Å, and opposed in all of the Np–Np pairs at 4.32 Å. The real crystal's pattern can be another.", "It isn't an altermagnet, since a translation takes one spin's atoms to the other's, which makes the two spins' bands the same at every k-point. None of the orders that were searched is one.", "The remaining notes are on the crystal's structure and ground state.", "Its orders lie further apart than couplings of spins could put them, mostly by their fillings of the 5f orbitals, so the order is in doubt."]}}